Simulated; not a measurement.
{"formula": "HfTi2Ir3", "space_group": "P4/mmm", "property": "orbital make-up of the electronic states", "method": {"name": "r²SCAN, with Löwdin's projections of the states", "program": "our DFT code", "known_error": "In our tests on 61 crystals, our DFT code and VASP agreed within 0.05 eV on a centre and 1 point on a share nine times in ten, but another choice of orbitals often changes a share by 10 to 60% of itself, and typically moves a centre by 0.1 eV, or by 0.3 for an early metal's d and 0.7 for a metal's p."}, "notes": ["Our DFT code projects the states on free atoms' orbitals, made orthogonal by Löwdin's method, and our own script averages over energy, so counts and shares are approximate.", "A shell's centre is the mean energy of the middle 80% of its filled states, over all its element's atoms, and its marks are the means around their 10% and 90% points. Its count includes its share of the bonds, so a formally empty shell has one too.", "Energies are from the Fermi level, and states are counted down to −12 eV, or −17 for Hf 5d and Ti 3d. A shell may have gaps between its marks, so its centre is a mean and needn't be a level. Weight in a distant band can pull a mark far out, and the centre too.", "Densities of states are of both spins, and are converged to about 5%, except beside narrow peaks and in dips. Those at the Fermi level are averaged over about 0.1 eV, so beside a steep edge they take in its tail.", "The rest of the states lies in shells that aren't named, such as most elements' outer s, or in no orbital, as between the atoms. Most metals' empty p shells aren't projected on, so their neighbours' counts and shares take in part of that weight.", "These states are calculated without spin–orbit coupling, which would split Hf 5d and Ir 5d."], "structure": {"cell": {"a": 2.99, "c": 10.466}, "sites": [["Hf", "1a", 0, 0, 0], ["Ti", "2g", 0, 0, 0.3397], ["Ir", "1d", 0.5, 0.5, 0.5], ["Ir", "2h", 0.5, 0.5, 0.1884]], "relaxed_in": "r²SCAN", "starting_structure": "a calculated one from the Alexandria database"}, "values": {"filled_shells": {"Hf 5d": {"electrons_per_atom": 3.0, "centre_eV": -3.11, "lower_mark_eV": -5.7, "upper_mark_eV": -0.5}, "Ti 3d": {"electrons_per_atom": 2.8, "centre_eV": -3.25, "lower_mark_eV": -5.7, "upper_mark_eV": -0.5}, "Ir 5d": {"electrons_per_atom": 7.9, "centre_eV": -3.8, "lower_mark_eV": -5.5, "upper_mark_eV": -2.0}}, "states_at_the_fermi_level_per_eV_per_atom": 0.67, "mean_states_per_eV_per_atom_in_ranges_from_the_fermi_level": {"−1.5 to 0 eV": 0.44, "−0.3 to 0 eV": 0.47, "0 to 0.3 eV": 0.93, "0 to 1.5 eV": 1.25}, "shares_at_the_fermi_level_percent": {"Ti 3d": 54, "Ir 5d": 20, "Hf 5d": 18, "the rest": 9}, "states_at_the_fermi_level_per_eV_per_atom_of_its_element": {"Hf 5d": 0.71, "Ti 3d": 1.07, "Ir 5d": 0.27}}, "ground_state": {"method": "r²SCAN", "program": "our DFT code", "energy_above_hull_meV_per_atom": 48, "magnetic_order": "none"}, "notes_on_the_results": {"notes": ["Within 1.5 eV of the Fermi level the density of states, per eV and atom and averaged over about 0.1 eV, is highest (1.47) at +1.20 eV. Within 1.5 eV of the Fermi level it is lowest (0.37) at −0.95 eV."]}, "run_times": {"this_property": ["Our DFT code, r²SCAN single point with density of states (6 atoms, 576 k-points, 3,388-point k-mesh for the density of states): 35 s on 4 vCPUs (AMD EPYC)."]}}